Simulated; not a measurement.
{"reaction": "PH2(OiPr) → PH2(OH) + propene", "what": "Loss of an alkene from OiPr in isopropoxyphosphine, in the gas", "ligands": {"OiPr": "isopropoxo", "OH": "hydroxo"}, "about": "Each species is calculated as one uncharged molecule in vacuum, in its lowest form found, whatever its form in a real solid, liquid or vapour. Molecules are chosen to fill series, and some have never been made.", "series": ["Loss of an alkene from OiPr in MH2(OiPr), in the gas", "Loss of an alkene from X in PH2X, in the gas"], "method": {"program": "The DFT code, in Gaussian basis sets, with all electrons and scalar relativity (X2C).", "structures": "Shapes, conformers and spins were searched with the learned potential OrbMol-v2. The lowest few of each spin were then relaxed in PBE0-D3(BJ), which also gave the harmonic vibrations. That used x2c-TZVPPall on C and H, and the energies' basis on other atoms.", "energies": "Single points on those structures, each with a search for lower electronic states, in x2c-TZVPPall (quadruple zeta from K on) with added diffuse functions, and with no counterpoise correction. Open shells are unrestricted, and so is a singlet where that lowers it. Each species has the spin that is lowest in ωB97M-V, which is the main method. ωB97M(2) is a double hybrid.", "CCSD(T)": "On restricted Hartree–Fock orbitals, in x2c-TZVPPall, plus MP2's change on going to x2c-QZVPPall with added diffuse functions. Hf to Hg instead have cc-pwCVTZ-PP and cc-pwCVQZ-PP, with core potentials. The valence is correlated, with any shells just under it, and the rest is frozen. It isn't extrapolated to a complete basis.", "thermal_terms": "An ideal gas at 1 bar, of rigid rotors with PBE0-D3(BJ)'s unscaled harmonic vibrations. The entropy of modes under about 100 cm⁻¹ is damped by Grimme's formula. Only one conformer counts, so entropies and free energies of floppy molecules are rough. All the methods share these terms, and the spin–orbit shift.", "charges_and_bond_orders": "Intrinsic charges and spin populations come from the DFT code's own form of intrinsic atomic orbitals, and bond orders are Wiberg–Mayer indices in similar orbitals.", "spin_orbit_coupling": "Only degenerate radicals' first-order lowering is counted, from their PBE0 orbitals, or for a free atom from the DFT code's built-in PBE atom."}, "check_against_measurements": "This kind of step is unchecked, as the check had no such case. On 16 measured enthalpies of reductive elimination (of H2, CH4, SiH4 or a halogen, mostly from groups 13 and 14), ωB97M-V is off by a mean of 11 kJ/mol (3.7%), and passes the marks that were set beforehand.", "check_of_the_search": "Of 139 random reactions that were searched again, with 2.5 times the effort and other random starts, 0 of 263 species and 2 of 32 saddles came out over 4 kJ/mol lower. The largest fall in a barrier was 41 kJ/mol (13%). The reaction enthalpies moved by a mean of 0.1 kJ/mol (0.04%). That leaves out 1 whose repeat hadn't ended.", "products_less_reactants": {"enthalpy_at_298_K_kJ_per_mol": {"ωB97M-V": 73.3, "PBE0-D3(BJ)": 81.2, "r²SCAN-D4": 76.6, "ωB97M(2)": 76.3, "CCSD(T)": 70.6}, "agreement": "The 5 values agree on its sign. They span 11 kJ/mol, or 15% of ωB97M-V's.", "its_parts_kJ_per_mol": {"ωB97M-V electronic energy": 82.7, "spin–orbit shift": 0.0, "PBE0-D3(BJ) zero-point energy": -13.2, "heating to 298 K": 3.8}, "PBE0-D3(BJ)_entropy_at_298_K_J_per_mol_K": 170, "ωB97M-V_Gibbs_energy_at_1_bar_kJ_per_mol": {"298 K": 23, "500 K": -12, "700 K": -47}, "D3(BJ)_dispersion's_part_of_PBE0's_value_kJ_per_mol": 10.0}, "barrier": {"path": "One step, in the reactant's spin, in which a hydrogen moves from the alkyl group's second carbon to the ligand's donor atom, whose bond to that group breaks. No other mechanism was searched, and one may be faster.", "search": "It's the lowest found in 24 tries with the learned potential OrbMol-v2, refined in PBE0-D3(BJ). Only the potential's own saddle, which lies close by, was followed downhill to both sides.", "check_against_measurements": "This kind of step is unchecked, as the check had no such case. A check on 9 measured activation energies (of β-hydride elimination from alkyls of B, Al and Ga, and of the decay of SiH4, Si2H6 and GeH4) missed its marks, as only 5 gave a saddle in PBE0. With ωB97M-V added for such saddles, 9 of the same cases give one, and ωB97M-V is off by a mean of 10 kJ/mol (6.3%), and most on Si2H6, whose saddle lies under its products. Its changes between like molecules are 83% off, and too few are clear for a verdict.", "from_the_separate_reactants_to_the_saddle_without_tunnelling": {"enthalpy_at_298_K_kJ_per_mol": {"ωB97M-V": 245.3, "PBE0-D3(BJ)": 232.2, "r²SCAN-D4": 211.8, "ωB97M(2)": 248.1, "CCSD(T)": 250.0}, "agreement": "The 5 values agree on its sign. They span 38 kJ/mol, or 16% of ωB97M-V's.", "its_parts_kJ_per_mol": {"ωB97M-V electronic energy": 266.4, "spin–orbit shift": 0.0, "PBE0-D3(BJ) zero-point energy": -22.4, "heating to 298 K": 1.3}, "PBE0-D3(BJ)_entropy_at_298_K_J_per_mol_K": 11, "ωB97M-V_Gibbs_energy_at_1_bar_kJ_per_mol": {"298 K": 242, "500 K": 240, "700 K": 237}, "D3(BJ)_dispersion's_part_of_PBE0's_value_kJ_per_mol": 0.1}, "saddle_in_PBE0-D3(BJ)": {"imaginary_wavenumber_cm⁻¹": 1444, "breaking": [{"bond": "C–H", "length_Å": 1.285, "order": 0.48}, {"bond": "O–C", "length_Å": 2.137, "order": 0.31}], "forming": [{"bond": "O–H", "length_Å": 1.367, "order": 0.3}], "moving_hydrogen's_intrinsic_charge_e": 0.34, "centre's_intrinsic_charge_e": 0.49, "atoms_Å": "P 0.000 0.000 0.000; H -0.765 1.082 -0.559; H 0.947 0.905 0.580; C 0.309 0.975 -3.575; C 1.236 -0.143 -3.330; C 0.913 -1.486 -3.559; O 0.798 -0.546 -1.278; H 0.566 1.427 -4.541; H -0.725 0.635 -3.626; H 0.403 1.751 -2.814; H 2.256 0.111 -3.065; H 0.653 -1.440 -2.301; H 1.720 -2.196 -3.690; H -0.011 -1.702 -4.085"}}, "rates": {"method": "Transition-state theory for this one path, with no tunnelling or recrossing. It's capped where the step or its reverse would outrun the collisions of hard spheres 5 Å across. It's the forward rate alone, in the high-pressure limit, so a small molecule at a reactor's pressure can be far slower, and a surface far faster. The rates aren't checked against measurements, and an error of 10 kJ/mol changes one 8-fold at 300 °C. The methods share their entropies, whose error can be tenfold too, and isn't in the spread.", "200 °C": {"log10_of_the_rate_per_s": {"ωB97M-V": -13.5, "PBE0-D3(BJ)": -12.1, "r²SCAN-D4": -9.8, "ωB97M(2)": -13.8, "CCSD(T)": -14.0}, "spread_across_methods_in_powers_of_ten": 4.2, "in_ωB97M-V": {"set_by": "the saddle", "ΔH_kJ_per_mol": 246, "log10_of_the_prefactor_of_exp(−ΔH/RT)_per_s": 13.7}}, "300 °C": {"log10_of_the_rate_per_s": {"ωB97M-V": -8.7, "PBE0-D3(BJ)": -7.5, "r²SCAN-D4": -5.6, "ωB97M(2)": -9.0, "CCSD(T)": -9.1}, "spread_across_methods_in_powers_of_ten": 3.5, "in_ωB97M-V": {"set_by": "the saddle", "ΔH_kJ_per_mol": 246, "log10_of_the_prefactor_of_exp(−ΔH/RT)_per_s": 13.8}}, "400 °C": {"log10_of_the_rate_per_s": {"ωB97M-V": -5.3, "PBE0-D3(BJ)": -4.3, "r²SCAN-D4": -2.7, "ωB97M(2)": -5.5, "CCSD(T)": -5.7}, "spread_across_methods_in_powers_of_ten": 3.0, "in_ωB97M-V": {"set_by": "the saddle", "ΔH_kJ_per_mol": 247, "log10_of_the_prefactor_of_exp(−ΔH/RT)_per_s": 13.8}}}, "species": [{"species": "PH2(OiPr)", "name": "isopropoxyphosphine", "formula": "C3H9OP", "spin": "singlet", "starts_relaxed": {"by the learned potential": 32, "by DFT, until clearly higher": 1}, "in_PBE0-D3(BJ)": {"bonds_to_the_centre": [{"ligand": "H", "count": 2, "distances_Å": {"P–H": 1.432}, "bond_order": 0.94, "relaxed_force_constant_N_per_m": 305, "ligand's_intrinsic_charge_e": -0.06}, {"ligand": "OiPr", "count": 1, "distances_Å": {"P–O": 1.631}, "bond_order": 0.87, "relaxed_force_constant_N_per_m": 443, "ligand's_intrinsic_charge_e": -0.38}], "angles_degrees": {"H–P–H": [91], "H–P–O": [100, 102]}, "centre's_charge_e": {"intrinsic": 0.49, "Bader": 1.82}, "dipole_moment_D": 2.03, "highest_filled_level_eV": -7.35, "orbital_gap_eV": 7.05, "zero_point_energy_kJ_per_mol": 305.4, "entropy_at_298_K_J_per_mol_K": 346, "strongest_harmonic_infrared_bands_[cm⁻¹,km/mol]": [[973, 125], [1017, 110], [1146, 91], [2309, 92], [2317, 104]], "atoms_Å": "P 0.000 0.000 0.000; H 1.272 0.650 -0.100; H 0.629 -1.286 0.020; C -0.123 0.609 -3.830; C 0.362 -0.201 -2.651; C 0.356 -1.689 -2.927; O -0.502 0.102 -1.548; H 0.512 0.434 -4.700; H -1.145 0.324 -4.086; H -0.111 1.674 -3.598; H 1.377 0.118 -2.379; H -0.649 -2.015 -3.202; H 0.678 -2.256 -2.053; H 1.034 -1.925 -3.749"}}, {"species": "PH2(OH)", "name": "hydroxyphosphine", "formula": "H3OP", "spin": "singlet", "starts_relaxed": {"by the learned potential": 24, "by DFT, until clearly higher": 4}, "in_PBE0-D3(BJ)": {"bonds_to_the_centre": [{"ligand": "H", "count": 2, "distances_Å": {"P–H": 1.422}, "bond_order": 0.96, "relaxed_force_constant_N_per_m": 318, "ligand's_intrinsic_charge_e": -0.02}, {"ligand": "OH", "count": 1, "distances_Å": {"P–O": 1.657}, "bond_order": 0.85, "relaxed_force_constant_N_per_m": 416, "ligand's_intrinsic_charge_e": -0.4}], "angles_degrees": {"H–P–H": [92], "H–P–O": [98]}, "centre's_charge_e": {"intrinsic": 0.45, "Bader": 1.8}, "dipole_moment_D": 0.69, "highest_filled_level_eV": -7.36, "orbital_gap_eV": 6.64, "zero_point_energy_kJ_per_mol": 82.9, "entropy_at_298_K_J_per_mol_K": 251, "strongest_harmonic_infrared_bands_[cm⁻¹,km/mol]": [[267, 88], [814, 121], [1134, 58], [2373, 166], [3912, 120]], "atoms_Å": "P 0.000 0.000 0.000; H 0.657 -1.185 0.434; H 1.167 0.786 0.209; O -0.795 0.366 1.407; H -1.708 0.579 1.210"}}, {"species": "propene", "name": "propene", "formula": "C3H6", "smiles": "C=CC", "spin": "singlet"}], "run_times": ["search over shapes, conformers and spins, with the learned potential OrbMol-v2, 3 runs (5 to 14 atoms): 13 to 51 s each on 4 vCPUs (AMD EPYC).", "PBE0-D3(BJ) relaxations and vibrations, in the DFT code, 3 runs (5 to 14 atoms): 12 to 85 s each on 4 vCPUs (AMD EPYC).", "single points in four functionals, with PBE0's charges and bond orders, in the DFT code, 4 runs (5 to 14 atoms): 21 to 107 s each on 4 vCPUs (AMD EPYC, Intel Xeon).", "CCSD(T) in a triple-zeta basis, and MP2 in a quadruple-zeta one, in the DFT code, 2 runs (14 atoms): 39 to 51 s each on 16 vCPUs (AMD EPYC, Intel Xeon).", "CCSD(T) in a triple-zeta basis, and MP2 in a quadruple-zeta one, in the DFT code (5 atoms): 4 s on 4 vCPUs (AMD EPYC).", "CCSD(T) in a triple-zeta basis, and MP2 in a quadruple-zeta one, in the DFT code (9 atoms): 7 s on 8 vCPUs (AMD EPYC).", "search for the saddle point, with the learned potential OrbMol-v2 (14 atoms): 172 s on 4 vCPUs (AMD EPYC).", "PBE0-D3(BJ) saddle search and vibrations, in the DFT code (14 atoms): 80 s on 4 vCPUs (AMD EPYC)."]}